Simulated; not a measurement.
{"formula": "CsXeF7", "space_group": "P2_13", "property": "elastic stiffness", "method": {"name": "r²SCAN, from the stresses under strains of about 1% with the atoms relaxed, at 0 K", "program": "dft", "known_error": "In our tests of r²SCAN on semiconductors and insulators without moments, the bulk modulus was typically 6% from the measured one (167 crystals), and the shear modulus 4%, mostly too high (57)."}, "notes": ["The constants are the independent ones, in Voigt's notation.", "The first three moduli are a polycrystal's, as Hill's means of Reuss's and Voigt's bounds, and they give the sound speeds and the Debye temperature. The hydrostatic bulk modulus is a single crystal's, in the limit of zero pressure. The minimum conductivity is Cahill's estimate of what vibrations alone would carry in the same solid fully disordered, at high temperature, and isn't the crystal's.", "An elastically stable crystal can still have unstable vibrations.", "The values leave out spin–orbit coupling.", "The remaining notes are on the crystal's structure and ground state.", "The gap of a halide in r²SCAN is typically 25 to 35% too narrow, by our tests.", "With spin–orbit coupling a gap in r²SCAN is usually too narrow, so it needn't be nearer the real one than the gap without."], "caution": "The crystal's structure or ground state is in some doubt; see the notes after the results.", "structure": {"cell": {"a": 8.523}, "sites": [["Cs", "4a", 0.1008, 0.1008, 0.1008], ["Xe", "4a", 0.4024, 0.4024, 0.4024], ["F", "4a", 0.5432, 0.5432, 0.5432], ["F", "12b", 0.0868, 0.8208, 0.8464], ["F", "12b", 0.1082, 0.6986, 0.113]], "relaxed_in": "r²SCAN", "starting_structure": "a calculated one from the Materials Project"}, "values": {"bulk_modulus_GPa": 16.1, "shear_modulus_GPa": 7.1, "young_modulus_GPa": 18.5, "poisson_ratio": 0.31, "elastically_stable": true, "elastic_constants_GPa": {"C11": 25.2, "C12": 11.6, "C44": 7.2}, "density_g_per_cm3": 4.26, "hydrostatic_bulk_modulus_GPa": 16.1, "bulk_modulus_bounds_GPa": [16.1, 16.1], "shear_modulus_bounds_GPa": [7.1, 7.1], "universal_anisotropy_index": 0.0, "bulk_over_shear_modulus": 2.28, "young_moduli_along_x_y_z_GPa": [17.9, 17.9, 17.9], "linear_compressibilities_along_x_y_z_per_TPa": [20.7, 20.7, 20.7], "longitudinal_sound_speed_km_per_s": 2.45, "transverse_sound_speed_km_per_s": 1.29, "mean_sound_speed_km_per_s": 1.44, "debye_temperature_K": 166, "minimum_lattice_thermal_conductivity_W_per_m_K": 0.42}, "ground_state": {"method": "r²SCAN", "program": "dft", "energy_above_hull_meV_per_atom": 0, "magnetic_order": "none"}, "notes_on_the_results": {"notes": ["The remaining notes are on the crystal's structure and ground state.", "The ground state's band edges weren't searched for again with spin–orbit coupling, so its gap with that may be too wide."]}, "run_times": {"this_property": ["r²SCAN relaxation in a fixed cell for the elastic constants, 3 runs (36 atoms, 32 k-points): from 11 s (1 step) to 58 s (5 steps) on 16 vCPUs (AMD EPYC), summing to 2.0 min."]}}